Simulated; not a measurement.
{"formula": "LiCr5S8", "space_group": "Cm", "property": "orbital make-up of the electronic states", "method": {"name": "r²SCAN, with Löwdin's projections of the states", "program": "our DFT code", "known_error": "In our tests on 61 crystals, our DFT code and VASP agreed within 0.05 eV on a centre and 1 point on a share nine times in ten, but another choice of orbitals often changes a share by 10 to 60% of itself, and typically moves a centre by 0.1 eV, or by 0.3 for an early metal's d and 0.7 for a metal's p."}, "notes": ["Our DFT code projects the states on free atoms' orbitals, made orthogonal by Löwdin's method, and our own script averages over energy, so counts and shares are approximate.", "A shell's centre is the mean energy of the middle 80% of its filled states, over all its element's atoms, and its marks are the means around their 10% and 90% points. Its count includes its share of the bonds, so a formally empty shell has one too.", "Energies are from the valence-band top, and states are counted down to −17 eV. A shell may have gaps between its marks, so its centre is a mean and needn't be a level. Weight in a distant band can pull a mark far out, and the centre too.", "The shares of the highest filled and the lowest empty state are means over any states that are degenerate with them. Those within 0.3 eV can differ, since a flatter band nearby can outweigh that state.", "The rest of the states lies in shells that aren't named, such as most elements' outer s, or in no orbital, as between the atoms. Most metals' empty p shells aren't projected on, so their neighbours' counts and shares take in part of that weight.", "The remaining notes are on the crystal's structure and ground state.", "r²SCAN can choose the wrong magnetic order, or give one to a crystal that really has none."], "caution": "The crystal's structure or ground state is in some doubt; see the notes after the results.", "values": {"filled_shells": {"Cr 3d": {"electrons_per_atom": 4.7, "centre_eV": -2.18, "lower_mark_eV": -5.4, "upper_mark_eV": -0.6}, "S 3p": {"electrons_per_atom": 4.7, "centre_eV": -2.99, "lower_mark_eV": -5.1, "upper_mark_eV": -0.8}}, "shares_within_0.3_eV_of_the_valence_band_top_percent": {"S 3p": 58, "Cr 3d": 38, "the rest": 3}, "shares_within_0.3_eV_of_the_conduction_band_bottom_percent": {"Cr 3d": 66, "S 3p": 25, "the rest": 9}, "shares_of_the_highest_filled_state_percent": {"S 3p": 61, "Cr 3d": 36, "the rest": 3}, "shares_of_the_lowest_empty_state_percent": {"Cr 3d": 66, "S 3p": 26, "the rest": 8}}, "structure": {"cell": {"a": 18.013, "b": 3.463, "c": 8.745, "beta": 105.28}, "sites": [["Li", "2a", 0, 0, 0], ["Cr", "2a", 0.0471, 0, 0.3519], ["Cr", "2a", 0.0928, 0, 0.7001], ["Cr", "2a", 0.3879, 0, 0.3666], ["Cr", "2a", 0.6844, 0, 0.0333], ["Cr", "2a", 0.7291, 0, 0.3885], ["S", "2a", 0.1475, 0, 0.2089], ["S", "2a", 0.2154, 0, 0.8795], ["S", "2a", 0.3022, 0, 0.5335], ["S", "2a", 0.4748, 0, 0.1941], ["S", "2a", 0.5593, 0, 0.8552], ["S", "2a", 0.6267, 0, 0.5266], ["S", "2a", 0.8115, 0, 0.2173], ["S", "2a", 0.9637, 0, 0.5193]], "relaxed_in": "r²SCAN", "starting_structure": "a calculated one from the Alexandria database"}, "ground_state": {"method": "r²SCAN", "program": "our DFT code", "energy_above_hull_meV_per_atom": 32, "magnetic_order": "antiferromagnetic"}, "notes_on_the_results": {"notes": ["The remaining notes are on the crystal's structure and ground state.", "An estimate puts this formula's other structure higher. It rests on a stored DFT result in our DFT code's r²SCAN.", "Without a U, the gap in r²SCAN of a compound with moments on an open d shell can be several times too narrow."]}, "run_times": {"this_property": ["Our DFT code, r²SCAN single point with density of states (28 atoms, 192 k-points, 1,024-point k-mesh for the density of states, spin-polarised): 31 min on 16 vCPUs (Intel Xeon)."]}}